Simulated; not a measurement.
{"formula": "Sc2ZrZnC", "space_group": "P4/mmm", "property": "electric field gradients and quadrupole couplings", "method": {"name": "r²SCAN", "program": "dft", "known_error": "In our tests on 74 crystals, 83 quadrupole couplings of various elements lay typically 10% from the measured ones, and within 25% four times in five, though small ones can be far off."}, "notes": ["The gradients are for atoms at rest. Vzz is the tensor's principal value of largest size. A coupling is the size of eQVzz/h, for the isotope's tabulated quadrupole moment Q (Stone, IAEA, INDC(NDS)-0833, 2021)."], "caution": "Some of these results are doubtful; see the notes after them.", "values": {"sites": {"Sc": {"Vzz_1e21_V_per_m2": -10.2, "asymmetry": 0.16, "Vzz_axis": "at right angles to c (towards a neighbouring C)", "isotope": "45Sc", "quadrupole_coupling_size_MHz": 54.1, "highest_NQR_line_MHz": 11.6}, "Zr": {"Vzz_1e21_V_per_m2": -24.2, "asymmetry": 0.0, "isotope": "91Zr", "quadrupole_coupling_size_MHz": 103, "highest_NQR_line_MHz": 30.9}, "Zn": {"Vzz_1e21_V_per_m2": 0.19, "asymmetry": 0.0, "isotope": "67Zn", "quadrupole_coupling_size_MHz": 0.548, "highest_NQR_line_MHz": 0.164}, "C": {"Vzz_1e21_V_per_m2": -0.4, "asymmetry": 0.0}}}, "structure": {"cell": {"a": 4.456, "c": 4.55}, "sites": [["Sc", "2e", 0, 0.5, 0.5], ["Zr", "1a", 0, 0, 0], ["Zn", "1c", 0.5, 0.5, 0], ["C", "1b", 0, 0, 0.5]], "relaxed_in": "r²SCAN", "starting_structure": "a calculated one from the Alexandria database"}, "ground_state": {"method": "r²SCAN", "program": "dft", "energy_above_hull_meV_per_atom": 65, "magnetic_order": "none"}, "notes_on_the_results": {"notes": ["At Zr, Zn and C, a coarser mesh of k-points may change the gradient by up to a quarter, or by 0.04 × 10²¹ V/m² where it is small."]}, "run_times": {"this_property": ["r²SCAN single point with electric field gradients, 2 runs (5 atoms): 14 s (2,016 k-points) and 25 s (4,212 k-points) on 4 vCPUs (AMD EPYC)."]}}